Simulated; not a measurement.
{"formula": "SrAuScS3", "space_group": "Pnma", "property": "relaxed structure and formation energy", "method": {"name": "r²SCAN", "program": "dft", "known_error": "On compounds other than oxides and halides in our tests, it missed measured formation enthalpies by 0.06 eV per atom and volumes by 1.6% on average. Its competing phases and elements may have used any of our builds. Put on one zero, their energies agreed within 0.13 meV per atom in nine of ten, but about one magnetic run in fifty ended in another state."}, "notes": ["The values with spin–orbit coupling rest on a further run, with no atom moved. All the others leave it out.", "The hull is built from a list of measured and predicted phases of these elements, in the same method. Most of those were relaxed by a learned potential and then loosely by DFT, which in a few left the potential's cell as it was.", "In our tests the cohesive energies of 22 transition metals missed by 0.4 eV per atom on average, and a compound carries its elements' errors in proportion.", "A label such as S1 counts that element's sites, in the structure's order.", "Our list of phases has no other structure of this formula, so none was compared.", "Its two gaps alone don't show whether spin–orbit coupling has inverted the bands."], "caution": "Some of these results are doubtful; see the notes after them.", "values": {"formation_energy_eV_per_atom": -1.681, "energy_above_hull_meV_per_atom": 105, "cohesive_energy_eV_per_atom": 4.7, "band_gap_eV": 0.29, "gap_is_direct": true, "least_direct_gap_eV": 0.29, "density_g_per_cm3": 5.43, "volume_Å3_per_atom": 21.68, "magnetic_order": "none", "formation_energy_with_spin_orbit_eV_per_atom": -1.681, "band_gap_with_spin_orbit_eV": 0.25, "least_direct_gap_with_spin_orbit_eV": 0.25, "dimensions_of_bonding": 3, "is_polar": false, "nearest_neighbours_Å": {"Au–S": 2.5, "Sc–S": 2.56, "Sr–S": 2.97}, "neighbours": {"Sr": "8 S at 2.97 to 3.57 Å and 1 Au at 3.26 Å", "Au": "4 S (2 at 2.50, 1 at 2.52 and 1 at 3.21 Å), 2 Au at 2.85 Å and 2 Sc at 3.06 Å [1 more S at 3.57 Å]", "Sc": "6 S (1 at 2.56, 4 at 2.65 and 1 at 2.66 Å) and 2 Au at 3.06 Å [ScS₆ octahedron, angles 83 to 103°]", "S1": "3 Sc (1 at 2.56 and 2 at 2.65 Å) and 2 Sr at 2.97 Å", "S2": "1 Au at 2.52 Å, 2 Sc at 2.65 Å and 3 Sr (2 at 3.08 and 1 at 3.57 Å)", "S3": "3 Au (2 at 2.50 and 1 at 3.21 Å), 1 Sc at 2.66 Å and 3 Sr (2 at 3.13 and 1 at 3.46 Å)"}, "shortest_distances_of_other_pairs_Å": {"Sr–Sc": 3.83, "Sr–Sr": 3.89, "Sc–Sc": 3.89}, "lowest_mixture_of_other_formulas": [{"formula": "SrSc2S4", "space_group": "Pnma", "share_of_atoms": 0.583, "formation_energy_eV_per_atom": -2.312, "structure_is_from": "the Materials Project"}, {"formula": "SrAu2S2", "space_group": "I4_1/amd", "share_of_atoms": 0.417, "formation_energy_eV_per_atom": -1.051, "structure_is_by_analogy": true}], "energy_above_that_mixture_meV_per_atom": 105}, "structure": {"cell": {"a": 13.314, "b": 3.891, "c": 10.046}, "sites": [["Sr", "4c", 0.2349, 0.25, 0.0572], ["Au", "4c", 0.0207, 0.25, 0.9], ["Sc", "4c", 0.0097, 0.25, 0.3314], ["S", "4c", 0.0967, 0.25, 0.5589], ["S", "4c", 0.3694, 0.25, 0.7502], ["S", "4c", 0.3669, 0.25, 0.3544]], "relaxed_in": "r²SCAN", "before_relaxation": {"source": "a calculated one from the Open Quantum Materials Database", "space_group": "Pnma", "cell": {"a": 13.186, "b": 3.903, "c": 10.138}, "sites": [["Sr", "4c", 0.2326, 0.25, 0.0537], ["Au", "4c", 0.0119, 0.25, 0.8963], ["Sc", "4c", 0.0121, 0.25, 0.3332], ["S", "4c", 0.097, 0.25, 0.561], ["S", "4c", 0.3626, 0.25, 0.7561], ["S", "4c", 0.3708, 0.25, 0.3557]]}}, "notes_on_the_results": {"notes": ["DFT reaches this structure both by itself and after a learned potential has taken the relaxation's first steps. No distortion of lower symmetry was looked for, except any that an order of spins or orbitals brings, so the crystal may be unstable against one.", "With a gap as narrow as this crystal's, r²SCAN can put the wrong valley lowest, as it does in Ge.", "Through its 8 S, Sr shares faces with 2 Sr and 1 Sc, edges with 4 Sr, 3 Au and 3 Sc, and corners with 6 Au and 6 Sc. Through its 4 S, Au shares edges with 3 Sr, 2 Au and 2 Sc, and corners with 6 Sr, 2 Au (Au–S–Au 102°) and 1 Sc. Through its 6 S, Sc shares a face with 1 Sr, edges with 3 Sr, 2 Au and 4 Sc, and corners with 6 Sr and 1 Au.", "The formation energy is relative to fcc Sr (ferromagnetic in r²SCAN, unlike the real metal; the moments lower that metal by about 8 meV per Sr atom), fcc Au, hcp Sc (ferromagnetic in r²SCAN, unlike the real metal; the moments lower that metal by about 40 meV per Sc atom) and orthorhombic S₈.", "No moments survive from a start with parallel spins.", "The band gap is direct, at Γ.", "In r²SCAN, a gap as narrow as this crystal's is often half the real one, or less."]}, "run_times": {"relaxation_and_ground_state": ["The learned potential PET-MAD, first guess at the structure, which DFT may not use (24 atoms): 11 s on 4 vCPUs (AMD EPYC).", "r²SCAN single point, 5 runs (24 atoms): from 9 s (24 k-points, light settings) to 66 s (20 k-points, spin-polarised) on 4 vCPUs, summing to 2.7 min.", "r²SCAN single point, 3 runs (24 atoms): from 8 s (84 k-points) to 21 s (96 k-points) on 16 vCPUs, summing to 38 s.", "r²SCAN relaxation, 2 runs (24 atoms): 8 s (20 k-points, 5 steps) and 15 s (40 k-points, 6 steps) on 16 vCPUs (AMD EPYC).", "r²SCAN single point with band energies (24 atoms, 48 k-points, bands at 77 k-points): 17 s on 16 vCPUs (AMD EPYC).", "r²SCAN single point with band energies (24 atoms, 48 k-points, bands at 4 k-points): 17 s on 4 vCPUs (AMD EPYC).", "r²SCAN+SOC single point with band energies, 2 runs (24 atoms, 24 k-points): 16 s (bands at 10 k-points) and 21 s (with a search for the band edges over many further k-points) on 16 vCPUs (AMD EPYC).", "Together these used 43 vCPU-minutes."]}}